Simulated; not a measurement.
{"formula": "Cu2HfBr6", "space_group": "R-3", "property": "refractive index and optical absorption", "method": {"name": "r²SCAN+rVV10 by independent particles, moved to HSE06's gap, without excitons, local fields, phonons or spin–orbit coupling", "program": "dft", "known_error": "In our tests on 54 crystals with direct gaps over 1.2 eV, it missed the refractive index measured below the gap by 3% on average, while Abbe numbers were about a quarter too high, and absorption near the edge was often only half the measured."}, "notes": ["The onsets share the error of HSE06's gap. In our tests on nine compounds of Cu with an early transition metal, HSE06 was usually too wide, by 0.3 eV on average, and in two such oxides of Ag it was within 0.25.", "Coordinates of k are in the reciprocal axes of the conventional cell.", "The remaining notes are on the crystal's structure and ground state.", "r²SCAN binds monovalent Cu in halides too weakly against divalent Cu and the metal, by 0.3 to 0.5 eV for each Cu atom in our tests against measurement. So it makes the real CuCl, CuBr and CuI unstable, and halides with less Cu too stable.", "r²SCAN+rVV10 puts Cu's and Ag's filled d levels too high, so such a compound's gap is typically 1 to 2 eV too narrow, and can close."], "caution": "The crystal's structure or ground state is in some doubt; see the notes after the results.", "values": {"refractive_index_at_long_wavelengths": 2.16, "electronic_permittivity": 4.66, "refractive_index_at_589_nm": 2.28, "refractive_index_at_589_nm_by_polarisation": {"across c": 2.32, "along c": 2.2}, "birefringence_at_long_wavelengths": 0.099, "birefringence_at_589_nm": 0.121, "abbe_number": 11, "onset_of_direct_absorption_at_1_per_μm_eV": 3.25, "onset_above_band_gap_eV": 0.36, "onset_of_direct_absorption_at_10_per_μm_eV": 3.39, "direct_absorption_at_589_nm_per_μm": 0, "efficiency_of_an_ideal_solar_cell_0.5_μm_thick_by_direct_absorption_percent": 2.2}, "structure": {"cell": {"a": 6.673, "c": 18.418}, "sites": [["Cu", "6c", 0, 0, 0.4238], ["Hf", "3a", 0, 0, 0], ["Br", "18f", 0.0166, 0.3273, 0.9174]], "relaxed_in": "r²SCAN+rVV10", "starting_structure": "a calculated one, made by putting other elements into a structure from the Materials Project or the Crystallography Open Database and relaxing it with the learned potential PET-OMat"}, "ground_state": {"method": "r²SCAN+rVV10", "program": "dft", "energy_above_hull_meV_per_atom": 33, "magnetic_order": "none"}, "notes_on_the_results": {"notes": ["Every transition is moved up by 1.25 eV, which makes the least direct gap 3.24 eV, as in HSE06. The band gap in HSE06 is 2.89 eV, and without phonons nothing is absorbed between the two.", "The transition across r²SCAN+rVV10's least direct gap, at a point near k = (0.54, −0.46, 0.98), is weak: its Kane energy 2|p|²/m is 0.05 eV, as a mean over polarisations (0.08 across c and 0.00 along c). The first transition at that point whose mean Kane energy is 1 eV or more lies 2.52 eV higher.", "Up to 10 eV, the mean ε₂, smoothed by 0.1 eV, has peaks of 5.9 at 3.8 eV and 4.4 at 6.1 eV.", "Sunlight (AM1.5G) offers 2.5 mA/cm² above the band gap of 2.89 eV, of which a film 500 nm thick on a mirror, with no reflection at its front, absorbs 0.9 by direct transitions. With only the radiative loss of a perfect absorber with that gap, a film's efficiency would be 2.2%. With so indirect a gap a real film also absorbs with a phonon's help, as silicon does, and could be far more efficient.", "Spin–orbit coupling, which is left out, narrows the band gap by 0.08 eV, but hardly changes the least direct one.", "The remaining notes are on the crystal's structure and ground state.", "The crystal's relaxation moved far from the starting structure.", "The crystal's strongest bonds, judged by their lengths, formed layers before its relaxation, and now form a three-dimensional network."]}, "run_times": {"this_property": ["HSE06 single point with band energies (9 atoms, 50 k-points, bands at 4 k-points): 13 s on 16 vCPUs (AMD EPYC).", "r²SCAN+rVV10 single point with independent-particle optics (9 atoms, 81 k-points, 102 bands, k·p interpolation between the k-points): 79 s on 4 vCPUs (Intel Xeon).", "r²SCAN+rVV10 single point with independent-particle optics (9 atoms, 81 k-points, 1 k-point for the optics, 22 empty bands): 37 s on 4 vCPUs (Intel Xeon).", "Together these used 11 vCPU-minutes."]}}